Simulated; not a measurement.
{"film": "amorphous InGaZnO₄ (cooled at 270 K/ps)", "defect": "an oxygen vacancy", "method": "Plane-wave PAW DFT in VASP 6.6.1, with the potentials In_d, Ga_d_GW, Zn, O and H, at 450 eV, in a periodic amorphous cell of about 72 metal atoms, made self-consistent at the one k-point (¼, ¼, ¼). Each run begins with a rough one in PBEsol, which in a charged cell gives a BRMIX warning, as it starts from neutral atoms. Every run is a single point at a structure that r²SCAN relaxed in our DFT code, in a cell that a learned potential had quenched. A defect's structure is a minimum from a search about one site. It needn't be the lowest there, nor its charge the stable one. The cell has one defect for about 100 O, and a uniform background cancels any charge. Its O are matched to the perfect film's by the least movement, which also names any vacant site, and a distance from the defect is from the nearest of that site and its H. The O K edge is the absorption of X-rays by one O's 1s electron, in the dipole approximation, as the mean of three polarisations. The cell is made self-consistent, without spin, with a whole 1s electron or half of one taken from that O and from the cell, in the meta-GGA r²SCAN or LAK. With that density held, the empty levels are found at four special k-points. A line's energy is its level, plus the cost in total energy of the whole hole in the same functional, plus one constant for each method, which puts crystalline ZnO's highest peak at 537.6 eV, the median of seven published spectra, which span 1.1 eV. Lines are Gaussians, 1 eV wide at half height, and there are no vibrations or excitations of a second electron. Everything is for 528 to 548 eV. The edge is where the cross-section first reaches 0.25 Mb, the mean energy is weighted by it, and a peak is a maximum that stands out by 3% of the highest. An initial-state shift is the depth of r²SCAN's 1s level with no hole, less the mean in the perfect cell. For that, the levels of the half of the atoms that lie furthest from the defect are aligned with the perfect cell's. The O is the hydroxyl's, or at a vacancy the one within 4 Å whose level the vacancy changes most, up or down. It's compared with the O at the same site of the perfect film. A film's spectrum would be the mean over all its O. In, Ga and Zn count as bonded to O within 2.65, 2.35 and 2.5 Å, and to H within 2.45, 2.2 and 2.25, and H to O within 1.3.", "film's_making": "The film is modelled by 8 cubic, periodic and stoichiometric cells of 168 atoms, with no surface and no hydrogen of their own. A learned potential cooled each from a melt, at 270 K/ps from 1,900 to 700 K, at no pressure. r²SCAN relaxed the cells to zero pressure, though a cube keeps a shear stress of about 1 GPa, and aged them: it put a vacancy (neutral, and +2) or a proton at each O, or a hydride beside each metal atom, relaxed, undid that and relaxed again, and kept any form that was over 0.04 eV lower with no O–O or metal–metal bond. A wider search can still find lower ones. A sputtered or ALD film isn't made so, and its structure may differ.", "known_errors": "At three sites in r²SCAN with a whole hole, a 3×3×3 mesh in place of the four k-points changed the cross-section by 1% on average, and moved the edge and peaks by at most 0.1 eV, though a faint peak can come or go. No larger cell was tried, and no second code has repeated a spectrum.", "lab_check": "Six measured peaks of crystalline β-Ga₂O₃, In₂O₃ and Mg(OH)₂ were compared with our nearest ones. On the scale that we had fixed beforehand, from the highest peaks of ZnO and MgO, r²SCAN's with a whole hole were 1.0 eV off on average, or 30% of the peaks' spacing, which misses our bar of 15%. That matched different peaks of MgO, so after seeing the spectra we set the scale here on ZnO alone. On it the miss is 0.5 eV (15%) with a whole hole in either functional, which is no fresh test. Half a hole does as well on the oxides, but gives no separate first peak in the hydroxide. The heights weren't checked, and we found no measured spectrum of a film like these or of a defect.", "series": "O K edges: oxygen vacancies in amorphous InGaZnO₄ (cooled at 270 K/ps)", "cell": {"name": "cell 5, site 145", "atoms_with_no_defect": "In24 Ga24 Zn24 O96", "side_Å": 12.91, "film's_density_g/cm³": 5.75}, "charge": "0", "metals_about_the_vacant_site_in_the_perfect_film": "In2Ga", "atoms_within_4_Å_of_the_defect_or_described_below,_by_their_numbers_in_this_cell,_xyz_in_Å": "the vacant site: 0.00 0.00 0.00; Ga 29: 0.23 1.62 0.53; In 10: -1.81 -0.20 -0.77; In 19: 1.62 -1.39 -1.37; O 108: 0.40 2.14 -1.49; O 147: 1.53 -2.07 0.63; O 133: -1.51 -2.33 -0.60; Zn 52: -0.45 -2.65 0.97; O 127: 0.29 0.97 2.72; In 6: 1.60 -0.81 2.46; O 121: -1.34 -0.13 -2.82; Ga 36: -0.09 1.21 -2.97; O 104: 1.89 2.56 0.74; O 155: -1.01 3.02 0.75; O 165: -0.18 -1.80 2.77; O 93: -2.55 1.78 -1.22; O 142: 1.39 0.02 -3.06; O 87: 3.38 -0.17 -1.20; Zn 70: -1.19 -0.16 3.43; Ga 42: -2.78 2.51 0.43; O 156: 0.60 -2.62 -2.65; O 126: 3.32 0.17 1.84; In 22: 3.58 1.46 0.13", "O": "atom 147", "is": "the most changed O within 4 Å", "neighbours_(and_how_many_O_each_metal_has)": "Zn at 2.09 Å (4 O), In at 2.11 Å (5 O), In at 2.19 Å (6 O), In at 2.22 Å (5 O)", "from_the_defect_Å": 2.65, "in_the_perfect_film": "Zn at 2.07 Å (4 O), In at 2.12 Å (6 O), In at 2.15 Å (6 O), In at 2.17 Å (5 O)", "moved_from_there_Å": 0.15, "initial-state_shift_in_r²SCAN_eV": 0.47, "of_which_the_change_from_the_perfect_film_eV": 0.29, "absorption_in_the_perfect_film": {"cross-section_in_Mb_at_every_0.5_eV_from_528_eV": {"r²SCAN, whole hole": "0.00 0.00 0.00 0.00 0.00 0.01 0.03 0.13 0.36 0.66 0.90 1.03 1.02 0.88 0.80 0.72 0.61 0.59 0.63 0.62 0.58 0.63 0.70 0.76 0.80 0.69 0.53 0.43 0.40 0.36 0.30 0.27 0.27 0.29 0.31 0.29 0.28 0.30 0.34 0.39 0.39", "r²SCAN, half a hole": "0.00 0.00 0.00 0.00 0.01 0.03 0.09 0.21 0.40 0.62 0.86 1.09 1.06 0.89 0.89 0.89 0.76 0.72 0.74 0.70 0.70 0.78 0.87 0.98 0.99 0.83 0.68 0.61 0.52 0.42 0.37 0.34 0.34 0.36 0.34 0.32 0.32 0.35 0.41 0.42 0.41", "LAK, whole hole": "0.00 0.00 0.00 0.00 0.00 0.01 0.05 0.17 0.41 0.66 0.86 1.00 0.99 0.87 0.80 0.71 0.59 0.57 0.61 0.60 0.56 0.60 0.66 0.71 0.74 0.65 0.51 0.42 0.39 0.35 0.29 0.27 0.27 0.29 0.30 0.29 0.28 0.30 0.34 0.39 0.39"}, "peaks_in_eV_(and_Mb)": {"r²SCAN, whole hole": "533.7 (1.05), 537.2 (0.64), 539.9 (0.80)", "r²SCAN, half a hole": "533.7 (1.12), 535.2 (0.91), 539.8 (1.01)", "LAK, whole hole": "533.7 (1.01), 537.2 (0.62), 539.9 (0.74)"}, "edge_eV": {"r²SCAN, whole hole": 531.8, "r²SCAN, half a hole": 531.63, "LAK, whole hole": 531.7}, "mean_energy_eV": {"r²SCAN, whole hole": 538.32, "r²SCAN, half a hole": 538.47, "LAK, whole hole": 538.29}}, "absorption_with_the_defect": {"cross-section_in_Mb_at_every_0.5_eV_from_528_eV": {"r²SCAN, whole hole": "0.00 0.00 0.00 0.00 0.00 0.02 0.13 0.40 0.68 0.71 0.74 0.85 0.84 0.76 0.74 0.76 0.70 0.61 0.58 0.57 0.56 0.60 0.67 0.76 0.80 0.71 0.52 0.41 0.40 0.39 0.32 0.28 0.26 0.26 0.26 0.24 0.24 0.27 0.31 0.35 0.36", "r²SCAN, half a hole": "0.00 0.00 0.00 0.00 0.01 0.08 0.26 0.52 0.68 0.75 0.83 0.92 0.90 0.80 0.82 0.92 0.83 0.71 0.69 0.66 0.67 0.75 0.87 0.99 1.01 0.82 0.62 0.56 0.53 0.46 0.39 0.34 0.32 0.31 0.28 0.26 0.28 0.32 0.36 0.38 0.38", "LAK, whole hole": "0.00 0.00 0.00 0.00 0.00 0.03 0.16 0.46 0.69 0.67 0.71 0.81 0.79 0.73 0.73 0.77 0.70 0.59 0.55 0.55 0.54 0.58 0.64 0.71 0.74 0.66 0.50 0.40 0.40 0.38 0.32 0.27 0.25 0.25 0.25 0.24 0.24 0.27 0.31 0.35 0.36"}, "peaks_in_eV_(and_Mb)": {"r²SCAN, whole hole": "533.7 (0.86), 535.5 (0.76), 539.9 (0.80)", "r²SCAN, half a hole": "533.7 (0.93), 535.5 (0.92), 539.8 (1.03)", "LAK, whole hole": "532.1 (0.70), 533.6 (0.82), 535.5 (0.77), 539.9 (0.74)"}, "edge_eV": {"r²SCAN, whole hole": 531.26, "r²SCAN, half a hole": 530.98, "LAK, whole hole": 531.17}, "mean_energy_eV": {"r²SCAN, whole hole": 538.08, "r²SCAN, half a hole": 538.15, "LAK, whole hole": 538.06}}, "change_from_the_perfect_film_eV": {"edge": {"r²SCAN, whole hole": -0.55, "r²SCAN, half a hole": -0.65, "LAK, whole hole": -0.53}, "mean energy": {"r²SCAN, whole hole": -0.24, "r²SCAN, half a hole": -0.32, "LAK, whole hole": -0.23}}, "run_times": ["r²SCAN ground state, with core levels and field gradients, in VASP, 2 runs (167 to 168 atoms): 610 to 769 s each on 16 vCPUs (AMD EPYC, Intel Xeon).", "r²SCAN single point with a core hole, and its absorption at that density, in VASP, 2 runs (167 to 168 atoms): 2,116 to 2,492 s each on 16 vCPUs (Intel Xeon).", "r²SCAN single point with half a core hole, and its absorption at that density, in VASP, 2 runs (167 to 168 atoms): 1,727 to 2,813 s each on 16 vCPUs (AMD EPYC, Intel Xeon).", "LAK single point with a core hole, and its absorption at that density, in VASP, 2 runs (167 to 168 atoms): 2,188 to 2,268 s each on 16 vCPUs (AMD EPYC, Intel Xeon).", "LAK ground state, with core levels and field gradients, in VASP, 2 runs (167 to 168 atoms): 914 to 1,006 s each on 16 vCPUs (AMD EPYC)."]}